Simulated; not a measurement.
{"formula": "Au7Zn", "space_group": "Fm-3m", "property": "optical response and colour of a metal", "method": {"name": "r²SCAN", "program": "dft", "known_error": "In our tests on 21 metals, its reflectance near 633 nm missed the measured one by 4 percentage points in the median, but by 19 to 28 in copper, TiN and AuAl₂, and in an earlier test by 38 in VN."}, "notes": ["The spectrum is that of independent particles, without local fields or spin–orbit coupling. The free electrons' damping isn't calculated, but taken as 0.1 eV. The transitions between bands are smeared by 0.1 eV, and their lifetimes, which would smooth peaks and dips, are left out.", "A reflectance is a flat surface's at normal incidence, and the colour is that of its mirror reflection in daylight. They and ε are means over polarisations. The film is free-standing and has that mean ε, and the sunlight is AM1.5G. The sphere is far smaller than the wavelength, and a value for a range is a mean over photon energy. The dip is the lowest clear local minimum from 390 to 750 nm, and its place is only rough.", "r²SCAN puts the filled d bands of Au too high, so any transitions from them begin too low, in a true metal by some tenths of an eV.", "The lowest plasmon is taken as the first energy at which ε₁ rises through zero with an ε₂ under 2, or under 5 if that zero is sharp."], "values": {"unscreened_plasma_energy_of_free_electrons_eV": 7.68, "lowest_plasmon_eV": null, "interband_onset_eV": null, "reflectance_percent": {"450 nm": 46, "550 nm": 63, "633 nm": 86, "650 nm": 87}, "permittivity_at_633_nm": {"ε1": -13, "ε2": 4.1}, "dip_in_reflectance": {"wavelength_nm": 490, "reflectance_percent": 43}, "interband_ε2": {"0.5 eV": 83, "0.75 eV": 31, "1 eV": 17, "1.25 eV": 10, "1.5 eV": 6.4, "2 eV": 3.2, "3 eV": 9.0, "5 eV": 4.5}, "plasmonic_quality_−ε1/ε2_at_633_nm": 3.2, "colour_CIELAB": {"L*": 85, "a*": 14, "b*": 20, "C*": 24}, "sunlight_absorbed_by_an_opaque_piece_percent": 22, "daylight_through_a_10_nm_film_percent": 55, "absorption_of_a_small_sphere_in_water_um2_per_um3": {"400 to 700 nm": 29, "700 to 1350 nm": 1.5}, "mean_interband_ε2_from_800_to_2500_nm": 23}, "structure": {"cell": {"a": 8.189}, "sites": [["Au", "4a", 0, 0, 0], ["Au", "24d", 0, 0.25, 0.25], ["Zn", "4b", 0.5, 0.5, 0.5]], "relaxed_in": "r²SCAN", "starting_structure": "a calculated one from the Alexandria database"}, "ground_state": {"method": "r²SCAN", "program": "dft", "energy_above_hull_meV_per_atom": 20, "magnetic_order": "none"}, "notes_on_the_results": {"notes": ["The mean ε₁ first rises through zero at 5.07 eV, but with an ε₂ of 4.6 that is too damped to count as a plasmon. With such a loss a zero counts only if its width is under a fifth of its energy, and this one's width is more than that energy. The mean ε has no plasmon up to 24 eV.", "Up to 8 eV, the mean ε₂ of the transitions between bands has a local peak of 9.0 at 2.9 eV. It is already over 1 at 0.3 eV, the lowest energy that is looked at, so no onset is given.", "Between 0.5 and 5 eV, a small sphere of it in water absorbs with its most prominent peak at 2.30 eV, where its cross-section for each volume is 50 μm² per μm³ and ε is −4.4 + 4.8i. By 5 eV that cross-section has risen further, to 75. The sphere's plasmon needs ε₁ near −3.5 and a small ε₂."]}, "run_times": {"this_property": ["r²SCAN single point with independent-particle optics (8 atoms, 432 k-points, 116 bands, k·p interpolation between the k-points): 48 s on 4 vCPUs (AMD EPYC)."]}}